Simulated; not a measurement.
{"formula": "Ca4InBi", "space_group": "P4/mmm", "property": "orbital make-up of the electronic states", "method": {"name": "r²SCAN, with Löwdin's projections of the states", "program": "our DFT code", "known_error": "In our tests on 61 crystals, our DFT code and VASP agreed within 0.05 eV on a centre and 1 point on a share nine times in ten, but another choice of orbitals often changes a share by 10 to 60% of itself, and typically moves a centre by 0.1 eV, or by 0.3 for an early metal's d and 0.7 for a metal's p."}, "notes": ["Our DFT code projects the states on free atoms' orbitals, made orthogonal by Löwdin's method, and our own script averages over energy, so counts and shares are approximate.", "A shell's centre is the mean energy of the middle 80% of its filled states, over all its element's atoms, and its marks are the means around their 10% and 90% points. Its count includes its share of the bonds, so a formally empty shell has one too.", "Energies are from the Fermi level, and states are counted down to −17 eV. A shell may have gaps between its marks, so its centre is a mean and needn't be a level. Weight in a distant band can pull a mark far out, and the centre too.", "Densities of states are of both spins, and are converged to about 5%, except beside narrow peaks and in dips. Those at the Fermi level are averaged over about 0.1 eV, so beside a steep edge they take in its tail.", "The rest of the states lies in shells that aren't named, such as most elements' outer s, or in no orbital, as between the atoms. Most metals' empty p shells aren't projected on, so their neighbours' counts and shares take in part of that weight.", "The empty d shell of Ca is projected on for the shares, and not for the counts.", "The d shell of Ca is wide enough to take in part of the neighbours' states, so its weight at the Fermi level can be too high.", "These states are calculated without spin–orbit coupling, which would split Bi 6p and In 5p."], "caution": "The crystal's structure or ground state is in some doubt; see the notes after the results.", "structure": {"cell": {"a": 5.384, "c": 7.611}, "sites": [["Ca", "4i", 0, 0.5, 0.2372], ["In", "1a", 0, 0, 0], ["Bi", "1d", 0.5, 0.5, 0.5]], "relaxed_in": "r²SCAN", "starting_structure": "a calculated one from the Alexandria database"}, "values": {"filled_shells": {"In 5s": {"electrons_per_atom": 1.6, "centre_eV": -5.14, "lower_mark_eV": -5.5, "upper_mark_eV": -3.6}, "In 5p": {"electrons_per_atom": 4.2, "centre_eV": -0.76, "lower_mark_eV": -1.8, "upper_mark_eV": -0.2}, "Bi 6s": {"electrons_per_atom": 1.8, "centre_eV": -10.97, "lower_mark_eV": -11.0, "upper_mark_eV": -10.5}, "Bi 6p": {"electrons_per_atom": 5.0, "centre_eV": -2.49, "lower_mark_eV": -3.0, "upper_mark_eV": -1.3}}, "states_at_the_fermi_level_per_eV_per_atom": 0.069, "mean_states_per_eV_per_atom_in_ranges_from_the_fermi_level": {"−1.5 to 0 eV": 0.65, "−0.3 to 0 eV": 0.43, "0 to 0.3 eV": 0.081, "0 to 1.5 eV": 0.49}, "shares_at_the_fermi_level_percent": {"In 5p": 47, "Ca 3d": 45, "In 5s": 1, "Bi 6p": 1, "the rest": 7}, "states_at_the_fermi_level_per_eV_per_atom_of_its_element": {"Ca 3d": 0.047, "In 5s": 0.002, "In 5p": 0.19, "Bi 6s": 0.001, "Bi 6p": 0.002}}, "ground_state": {"method": "r²SCAN", "program": "our DFT code", "energy_above_hull_meV_per_atom": 32, "magnetic_order": "none"}, "notes_on_the_results": {"notes": ["Within 1.5 eV of the Fermi level the density of states, per eV and atom and averaged over about 0.1 eV, is highest (1.10) at the upper end of that range. Within 1.5 eV of the Fermi level it is lowest (0.041) at +0.05 eV.", "The remaining notes are on the crystal's structure and ground state.", "The ground state's bands, in r²SCAN, touch or overlap only slightly, and that functional can close a real gap."]}, "run_times": {"this_property": ["Our DFT code, r²SCAN single point with density of states, 2 runs (6 atoms, 245 k-points, 1,296-point k-mesh for the density of states): 57 to 58 s each on 4 vCPUs (Intel Xeon).", "Of these, the runs added for the analysis of the shells (methods run: r²SCAN) used 3.9 vCPU-minutes.", "Of these, the runs added for the analysis of the Fermi level (methods run: r²SCAN) used 3.8 vCPU-minutes.", "A calculation may also rest on runs that weren't added for it."]}}